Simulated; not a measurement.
{"material": "amorphous Zr₀.₈Al₀.₂O₁.₁₆N₀.₅ on GaN", "family": "amorphous insulators on GaN and silicon carbide", "design": {"channel": "GaN", "host": "Zr", "guest": "Al", "share": 0.2, "nitrogen": 0.3}, "what": "one periodic stack of partly crystallised Zr₀.₈Al₀.₂O₁.₁₆N₀.₅ and GaN(0001), with two interfaces", "formula": "Al8Ga120Zr32H18N142O52", "method": "Quenched from the melt with the learned potential PET-MAD, and partly relaxed in r²SCAN with the channel's inner planes held. The barriers use this stack's line-up, HSE06 edges for the channel, and dielectric-dependent PBE0 edges for the vibrating glass. The channel is two mirrored halves, whose backs are capped with hydrogen and face each other across a gap.", "check_against_measurements": {"summary": "Barriers for holes were compared with 18 photoemission values from three groups, mostly of simple oxides on GaN. A change of insulator within one group's values was 0.63 eV off, against 1.03 eV for predicting no change, but among the metal oxides alone it was hardly better than predicting no change. Barriers for electrons failed the same check (1.6 eV off, no better than no change), and oxynitrides, the interface's own dipole and the other properties are unchecked.", "properties": {"barrier for holes": {"bar": "missed, with an error in a change of 0.63 eV, where 0.5 was allowed and predicting no change gives 1.03", "least_change_taken_as_resolved": "0.65 eV"}}, "failed": {"barrier for electrons": "an error in a change of 1.63 eV, against a bar of 0.50 and 1.60 for predicting no change"}}, "known_limit": "Against 12 measured cases on GaN and SiC, ten of this method's conduction edges were within about 0.8 eV, as often high as low. MgO's was about 3 eV too low, and that of an oxide of Al and Ti 1.5 eV too high. So a change in the barrier for electrons between insulators was no better than predicting none.", "caveats": ["By our own rule, a cell is partly crystallised if its cations' strongest Bragg peak is over half a perfect crystal's. Glassy ones have 0.15 to 0.4 of it, and some lie between.", "The hybrid's gaps of these glasses can miss those of real films by about 2 eV either way. Silica's is 9.9 eV against a measured 8.9 (Afanas'ev and Stesmans, 2000), and MgO's barriers on GaN are 2.3 eV for holes and 0.1 for electrons, against a measured 1.2 and 2.8 (Supardan and colleagues, 2019)."], "against_photoemission": "This very pair wasn't compared. In the check's ZrO₂ on GaN, the insulator's conduction edge over the channel's valence edge is 0.32 eV below one group's measured value, and the barrier for holes is 0.75 eV above one group's measured value. Nitrogen moves the valence edge, and this design may miss by another amount.", "quench_ps": 13.8, "partly_crystallised": true, "strongest_bragg_peak_of_the_cations": 0.501, "barriers_ev": {"electrons": 0.636, "holes": 0.239}, "r2scan_gap_at_one_k_point_ev": 2.102, "largest_force_left_ev_angstrom": 0.093, "structure_from_learned_potential": {"lattice_angstrom": [[9.567, 5.524, 0.0], [-9.567, 5.524, 0.0], [0.0, 0.0, 44.201]], "sites_fractional": [["Ga", 1.0, 0.4955, 0.6341], ["Ga", 0.1668, 0.8279, 0.6314], ["Ga", 0.0015, 0.9986, 0.6358], ["Ga", 0.1664, 0.3283, 0.6352], ["Ga", 0.3308, 0.6647, 0.636], ["Ga", 0.3356, 0.163, 0.6378], ["Ga", 0.5019, 0.4988, 0.6353], ["Ga", 0.6635, 0.8272, 0.6349], ["Ga", 0.4965, 0.9933, 0.633], ["Ga", 0.6665, 0.3327, 0.6333], ["Ga", 0.8349, 0.6659, 0.6361], ["Ga", 0.8327, 0.1592, 0.636], ["N", 0.1649, 0.6597, 0.6191], ["N", 0.3332, 0.9987, 0.6197], ["N", 0.1704, 0.1647, 0.6211], ["N", 0.333, 0.4973, 0.6214], ["N", 0.4978, 0.8286, 0.6198], ["N", 0.4997, 0.3319, 0.6205], ["N", 0.6674, 0.6639, 0.6204], ["N", 0.8317, 0.9941, 0.6207], ["N", 0.6664, 0.1633, 0.621], ["N", 0.8342, 0.4982, 0.6205], ["N", 1.0, 0.8317, 0.6198], ["N", 0.9987, 0.3262, 0.6206], ["Ga", 0.1667, 0.6653, 0.5755], ["Ga", 0.3336, 0.001, 0.5757], ["Ga", 0.1675, 0.1664, 0.5767], ["Ga", 0.3333, 0.4996, 0.5767], ["Ga", 0.4996, 0.8322, 0.5758], ["Ga", 0.4993, 0.333, 0.5763], ["Ga", 0.6669, 0.6662, 0.5763], ["Ga", 0.8332, 0.999, 0.5764], ["Ga", 0.6671, 0.1663, 0.5762], ["Ga", 0.8338, 0.5004, 0.5761], ["Ga", 0.9993, 0.8333, 0.576], ["Ga", 1.0, 0.332, 0.5763], ["N", 0.0, 0.5, 0.5615], ["N", 0.1667, 0.8333, 0.5615], ["N", 0.0, 0.0, 0.5615], ["N", 0.1667, 0.3333, 0.5615], ["N", 0.3333, 0.6667, 0.5615], ["N", 0.3333, 0.1667, 0.5615], ["N", 0.5, 0.5, 0.5615], ["N", 0.6667, 0.8333, 0.5615], ["N", 0.5, 0.0, 0.5615], ["N", 0.6667, 0.3333, 0.5615], ["N", 0.8333, 0.6667, 0.5615], ["N", 0.8333, 0.1667, 0.5615], ["Ga", 0.0, 0.5, 0.5173], ["Ga", 0.1667, 0.8333, 0.5173], ["Ga", 0.0, 0.0, 0.5173], ["Ga", 0.1667, 0.3333, 0.5173], ["Ga", 0.3333, 0.6667, 0.5173], ["Ga", 0.3333, 0.1667, 0.5173], ["Ga", 0.5, 0.5, 0.5173], ["Ga", 0.6667, 0.8333, 0.5173], ["Ga", 0.5, 0.0, 0.5173], ["Ga", 0.6667, 0.3333, 0.5173], ["Ga", 0.8333, 0.6667, 0.5173], ["Ga", 0.8333, 0.1667, 0.5173], ["N", 0.1667, 0.6667, 0.5028], ["N", 0.3333, 1.0, 0.5028], ["N", 0.1667, 0.1667, 0.5028], ["N", 0.3333, 0.5, 0.5028], ["N", 0.5, 0.8333, 0.5028], ["N", 0.5, 0.3333, 0.5028], ["N", 0.6667, 0.6667, 0.5028], ["N", 0.8333, 1.0, 0.5028], ["N", 0.6667, 0.1667, 0.5028], ["N", 0.8333, 0.5, 0.5028], ["N", 0.0, 0.8333, 0.5028], ["N", 1.0, 0.3333, 0.5028], ["Ga", 0.1667, 0.6667, 0.4585], ["Ga", 0.3333, 1.0, 0.4585], ["Ga", 0.1667, 0.1667, 0.4585], ["Ga", 0.3333, 0.5, 0.4585], ["Ga", 0.5, 0.8333, 0.4585], ["Ga", 0.5, 0.3333, 0.4585], ["Ga", 0.6667, 0.6667, 0.4585], ["Ga", 0.8333, 1.0, 0.4585], ["Ga", 0.6667, 0.1667, 0.4585], ["Ga", 0.8333, 0.5, 0.4585], ["Ga", 0.0, 0.8333, 0.4585], ["Ga", 1.0, 0.3333, 0.4585], ["N", 0.0, 0.5, 0.444], ["N", 0.1667, 0.8333, 0.444], ["N", 0.0, 0.0, 0.444], ["N", 0.1667, 0.3333, 0.444], ["N", 0.3333, 0.6667, 0.444], ["N", 0.3333, 0.1667, 0.444], ["N", 0.5, 0.5, 0.444], ["N", 0.6667, 0.8333, 0.444], ["N", 0.5, 0.0, 0.444], ["N", 0.6667, 0.3333, 0.444], ["N", 0.8333, 0.6667, 0.444], ["N", 0.8333, 0.1667, 0.444], ["Ga", 0.0, 0.5, 0.3997], ["Ga", 0.1667, 0.8333, 0.3997], ["Ga", 0.0, 0.0, 0.3997], ["Ga", 0.1667, 0.3333, 0.3997], ["Ga", 0.3333, 0.6667, 0.3997], ["Ga", 0.3333, 0.1667, 0.3997], ["Ga", 0.5, 0.5, 0.3997], ["Ga", 0.6667, 0.8333, 0.3997], ["Ga", 0.5, 0.0, 0.3997], ["Ga", 0.6667, 0.3333, 0.3997], ["Ga", 0.8333, 0.6667, 0.3997], ["Ga", 0.8333, 0.1667, 0.3997], ["N", 0.1667, 0.6667, 0.3853], ["N", 0.3333, 1.0, 0.3853], ["N", 0.1667, 0.1667, 0.3853], ["N", 0.3333, 0.5, 0.3853], ["N", 0.5, 0.8333, 0.3853], ["N", 0.5, 0.3333, 0.3853], ["N", 0.6667, 0.6667, 0.3853], ["N", 0.8333, 1.0, 0.3853], ["N", 0.6667, 0.1667, 0.3853], ["N", 0.8333, 0.5, 0.3853], ["N", 0.0, 0.8333, 0.3853], ["N", 1.0, 0.3333, 0.3853], ["H", 0.3333, 1.0, 0.3622], ["H", 0.1667, 0.1667, 0.3622], ["H", 0.3333, 0.5, 0.3622], ["H", 0.5, 0.8333, 0.3622], ["H", 0.6667, 0.6667, 0.3622], ["H", 0.6667, 0.1667, 0.3622], ["H", 0.8333, 0.5, 0.3622], ["H", 0.0, 0.8333, 0.3622], ["H", 1.0, 0.3333, 0.3622], ["Ga", 0.9987, 0.5036, 0.9999], ["Ga", 0.1679, 0.8346, 0.0024], ["Ga", 0.9997, 0.0101, 0.0001], ["Ga", 0.1657, 0.3405, 0.9989], ["Ga", 0.3343, 0.6738, 0.9981], ["Ga", 0.3304, 0.1775, 0.0027], ["Ga", 0.499, 0.5071, 0.0002], ["Ga", 0.669, 0.8413, 0.998], ["Ga", 0.5025, 0.0039, 0.003], ["Ga", 0.6648, 0.336, 0.0008], ["Ga", 0.8255, 0.6656, 0.0021], ["Ga", 0.8378, 0.1729, 0.9983], ["N", 0.1666, 0.6671, 0.0147], ["N", 0.3338, 0.0077, 0.0141], ["N", 0.1648, 0.1738, 0.0154], ["N", 0.3335, 0.5078, 0.014], ["N", 0.5008, 0.8366, 0.0147], ["N", 0.5015, 0.341, 0.0151], ["N", 0.6631, 0.6728, 0.0149], ["N", 0.8316, 0.0053, 0.0146], ["N", 0.6703, 0.1721, 0.0142], ["N", 0.8315, 0.5012, 0.0149], ["N", 0.9984, 0.8367, 0.014], ["N", 0.9995, 0.3384, 0.0144], ["Ga", 0.1671, 0.6657, 0.0588], ["Ga", 0.3335, 0.0011, 0.0592], ["Ga", 0.1657, 0.1677, 0.0592], ["Ga", 0.3331, 0.5011, 0.0582], ["Ga", 0.5003, 0.8326, 0.0586], ["Ga", 0.5009, 0.3352, 0.0592], ["Ga", 0.6656, 0.6677, 0.0589], ["Ga", 0.8325, 0.0004, 0.0584], ["Ga", 0.6687, 0.1679, 0.0587], ["Ga", 0.8337, 0.5, 0.0591], ["Ga", 0.9995, 0.8341, 0.0587], ["Ga", 0.9999, 0.3335, 0.0584], ["N", 0.0, 0.5, 0.0732], ["N", 0.1667, 0.8333, 0.0732], ["N", 0.0, 0.0, 0.0732], ["N", 0.1667, 0.3333, 0.0732], ["N", 0.3333, 0.6667, 0.0732], ["N", 0.3333, 0.1667, 0.0732], ["N", 0.5, 0.5, 0.0732], ["N", 0.6667, 0.8333, 0.0732], ["N", 0.5, 0.0, 0.0732], ["N", 0.6667, 0.3333, 0.0732], ["N", 0.8333, 0.6667, 0.0732], ["N", 0.8333, 0.1667, 0.0732], ["Ga", 0.0, 0.5, 0.1175], ["Ga", 0.1667, 0.8333, 0.1175], ["Ga", 0.0, 0.0, 0.1175], ["Ga", 0.1667, 0.3333, 0.1175], ["Ga", 0.3333, 0.6667, 0.1175], ["Ga", 0.3333, 0.1667, 0.1175], ["Ga", 0.5, 0.5, 0.1175], ["Ga", 0.6667, 0.8333, 0.1175], ["Ga", 0.5, 0.0, 0.1175], ["Ga", 0.6667, 0.3333, 0.1175], ["Ga", 0.8333, 0.6667, 0.1175], ["Ga", 0.8333, 0.1667, 0.1175], ["N", 0.1667, 0.6667, 0.132], ["N", 0.3333, 1.0, 0.132], ["N", 0.1667, 0.1667, 0.132], ["N", 0.3333, 0.5, 0.132], ["N", 0.5, 0.8333, 0.132], ["N", 0.5, 0.3333, 0.132], ["N", 0.6667, 0.6667, 0.132], ["N", 0.8333, 1.0, 0.132], ["N", 0.6667, 0.1667, 0.132], ["N", 0.8333, 0.5, 0.132], ["N", 0.0, 0.8333, 0.132], ["N", 1.0, 0.3333, 0.132], ["Ga", 0.1667, 0.6667, 0.1763], ["Ga", 0.3333, 1.0, 0.1763], ["Ga", 0.1667, 0.1667, 0.1763], ["Ga", 0.3333, 0.5, 0.1763], ["Ga", 0.5, 0.8333, 0.1763], ["Ga", 0.5, 0.3333, 0.1763], ["Ga", 0.6667, 0.6667, 0.1763], ["Ga", 0.8333, 1.0, 0.1763], ["Ga", 0.6667, 0.1667, 0.1763], ["Ga", 0.8333, 0.5, 0.1763], ["Ga", 0.0, 0.8333, 0.1763], ["Ga", 1.0, 0.3333, 0.1763], ["N", 0.0, 0.5, 0.1908], ["N", 0.1667, 0.8333, 0.1908], ["N", 0.0, 0.0, 0.1908], ["N", 0.1667, 0.3333, 0.1908], ["N", 0.3333, 0.6667, 0.1908], ["N", 0.3333, 0.1667, 0.1908], ["N", 0.5, 0.5, 0.1908], ["N", 0.6667, 0.8333, 0.1908], ["N", 0.5, 0.0, 0.1908], ["N", 0.6667, 0.3333, 0.1908], ["N", 0.8333, 0.6667, 0.1908], ["N", 0.8333, 0.1667, 0.1908], ["Ga", 0.0, 0.5, 0.235], ["Ga", 0.1667, 0.8333, 0.235], ["Ga", 0.0, 0.0, 0.235], ["Ga", 0.1667, 0.3333, 0.235], ["Ga", 0.3333, 0.6667, 0.235], ["Ga", 0.3333, 0.1667, 0.235], ["Ga", 0.5, 0.5, 0.235], ["Ga", 0.6667, 0.8333, 0.235], ["Ga", 0.5, 0.0, 0.235], ["Ga", 0.6667, 0.3333, 0.235], ["Ga", 0.8333, 0.6667, 0.235], ["Ga", 0.8333, 0.1667, 0.235], ["N", 0.1667, 0.6667, 0.2495], ["N", 0.3333, 1.0, 0.2495], ["N", 0.1667, 0.1667, 0.2495], ["N", 0.3333, 0.5, 0.2495], ["N", 0.5, 0.8333, 0.2495], ["N", 0.5, 0.3333, 0.2495], ["N", 0.6667, 0.6667, 0.2495], ["N", 0.8333, 1.0, 0.2495], ["N", 0.6667, 0.1667, 0.2495], ["N", 0.8333, 0.5, 0.2495], ["N", 0.0, 0.8333, 0.2495], ["N", 1.0, 0.3333, 0.2495], ["H", 0.3333, 1.0, 0.2726], ["H", 0.1667, 0.1667, 0.2726], ["H", 0.3333, 0.5, 0.2726], ["H", 0.5, 0.8333, 0.2726], ["H", 0.6667, 0.6667, 0.2726], ["H", 0.6667, 0.1667, 0.2726], ["H", 0.8333, 0.5, 0.2726], ["H", 0.0, 0.8333, 0.2726], ["H", 1.0, 0.3333, 0.2726], ["Zr", 0.8182, 0.0264, 0.8106], ["O", 0.6639, 0.3255, 0.677], ["O", 0.5354, 0.2142, 0.8976], ["O", 0.169, 0.8127, 0.6731], ["O", 0.8482, 0.3626, 0.9051], ["Zr", 0.9702, 0.4792, 0.7599], ["Zr", 0.5572, 0.8773, 0.8715], ["O", 0.151, 0.8134, 0.9607], ["O", 0.7921, 0.3665, 0.7887], ["O", 0.1794, 0.9795, 0.7937], ["N", 0.3427, 0.3619, 0.8989], ["O", 0.8486, 0.8299, 0.9096], ["Zr", 0.3364, 0.5391, 0.8814], ["O", 0.5227, 0.6984, 0.7887], ["O", 0.3846, 0.9153, 0.7578], ["Zr", 0.8543, 0.0299, 0.9287], ["Zr", 0.3306, 0.3059, 0.7058], ["O", 0.6508, 0.5399, 0.7949], ["O", 0.2773, 0.0147, 0.9165], ["O", 0.5159, 0.032, 0.855], ["O", 0.6666, 0.5107, 0.9048], ["O", 0.6256, 0.8103, 0.6767], ["Zr", 0.9839, 0.83, 0.946], ["Zr", 0.9691, 0.7962, 0.8741], ["N", 0.0408, 0.1848, 0.8204], ["Zr", 0.829, 0.3155, 0.7021], ["O", 0.6603, 0.3366, 0.8422], ["O", 0.2009, 0.9123, 0.7243], ["O", 0.507, 0.0129, 0.9602], ["N", 0.7071, 0.884, 0.8442], ["O", 0.166, 0.3214, 0.6792], ["Zr", 0.4576, 0.1429, 0.9389], ["Zr", 0.8109, 0.5198, 0.8155], ["Zr", 0.6645, 0.9783, 0.7046], ["O", 0.8183, 0.2161, 0.8393], ["Zr", 0.1396, 0.2014, 0.8635], ["O", 0.9809, 0.4959, 0.9571], ["Zr", 0.9966, 0.1398, 0.7075], ["N", 0.1828, 0.5528, 0.9055], ["N", 0.1734, 0.6477, 0.7375], ["Al", 0.6831, 0.2131, 0.8106], ["N", 0.8227, 0.141, 0.6796], ["Al", 0.7983, 0.8184, 0.7496], ["N", 0.1791, 0.3594, 0.9569], ["N", 0.6845, 0.0671, 0.7887], ["Al", 0.0022, 0.3458, 0.8308], ["N", 0.6606, 0.8495, 0.9544], ["O", 0.5016, 0.3714, 0.7332], ["Al", 0.5552, 0.0692, 0.7624], ["Al", 0.4932, 0.6587, 0.6989], ["Al", 0.3304, 0.3587, 0.9415], ["N", 0.3692, 0.1763, 0.6801], ["Zr", 0.6506, 0.7009, 0.822], ["O", 0.3582, 0.5093, 0.721], ["Zr", 0.6469, 0.6714, 0.9313], ["O", 0.4036, 0.8689, 0.9076], ["O", 0.5209, 0.7046, 0.9017], ["N", 0.3355, 0.1843, 0.8508], ["O", 0.3762, 0.7049, 0.8519], ["N", 0.9887, 0.0057, 0.9579], ["Al", 0.5186, 0.1611, 0.6923], ["O", 0.5111, 0.5366, 0.8512], ["Zr", 0.7096, 0.2023, 0.8796], ["Zr", 0.2064, 0.7311, 0.9227], ["Zr", 0.3147, 0.8287, 0.7053], ["O", 0.9982, 0.4649, 0.6759], ["Zr", 0.6923, 0.532, 0.7063], ["O", 0.6503, 0.325, 0.9577], ["Zr", 0.17, 0.4983, 0.7036], ["O", 0.3486, 0.727, 0.9572], ["O", 0.5126, 0.5116, 0.6783], ["N", 0.9894, 0.3351, 0.7308], ["Zr", 0.8053, 0.4854, 0.9327], ["O", 0.4876, 0.9907, 0.6767], ["N", 0.8429, 0.669, 0.6786], ["O", 0.8047, 0.855, 0.7891], ["O", 0.8186, 0.9752, 0.7306], ["O", 0.0649, 0.9989, 0.8713], ["N", 0.6857, 0.0332, 0.9025], ["O", 0.9765, 0.5028, 0.8399], ["O", 0.5176, 0.1678, 0.7906], ["Zr", 0.3647, 0.7185, 0.7682], ["N", 0.3238, 0.6652, 0.6788], ["Zr", 0.1513, 0.3031, 0.7767], ["O", 0.4847, 0.7965, 0.7257], ["Zr", 0.0201, 0.8416, 0.6962], ["O", 0.9679, 0.6428, 0.7852], ["N", 0.1627, 0.2055, 0.7373], ["Zr", 0.5113, 0.3757, 0.8719], ["O", 0.3513, 0.2213, 0.9602], ["O", 0.954, 0.814, 0.7415], ["N", 0.0144, 0.006, 0.6785], ["O", 0.343, 0.3218, 0.7894], ["O", 0.9901, 0.6908, 0.9115], ["Al", 0.5093, 0.868, 0.9402], ["Zr", 0.0387, 0.3684, 0.9299], ["O", 0.821, 0.4686, 0.7289], ["Zr", 0.1362, 0.8256, 0.7655], ["N", 0.169, 0.8093, 0.8655], ["Zr", 0.3428, 0.157, 0.8046], ["O", 0.8679, 0.1866, 0.9561], ["O", 0.1679, 0.4196, 0.8518], ["N", 0.8043, 0.6528, 0.9591], ["O", 0.8256, 0.6835, 0.8429], ["N", 0.6207, 0.1361, 0.7238], ["N", 0.6467, 0.6596, 0.733], ["O", 0.2379, 0.7387, 0.7995], ["Zr", 0.3329, 0.0121, 0.8738], ["O", 0.0069, 0.1984, 0.8998], ["Zr", 0.1795, 0.6603, 0.8409], ["Zr", 0.493, 0.5121, 0.7633], ["O", 0.4884, 0.5094, 0.9569], ["O", 0.2945, 0.5068, 0.7737], ["O", 0.044, 0.4029, 0.7929]]}, "structure_after_r2scan": {"lattice_angstrom": [[9.567, 5.524, 0.0], [-9.567, 5.524, 0.0], [0.0, 0.0, 44.201]], "sites_fractional": [["Ga", 0.0009, 0.4938, 0.6343], ["Ga", 0.1673, 0.8264, 0.6314], ["Ga", 0.0022, 0.9972, 0.6356], ["Ga", 0.1675, 0.3273, 0.6348], ["Ga", 0.3309, 0.6626, 0.6362], ["Ga", 0.3364, 0.1614, 0.6374], ["Ga", 0.5032, 0.4978, 0.635], ["Ga", 0.6639, 0.8259, 0.6347], ["Ga", 0.4969, 0.9918, 0.633], ["Ga", 0.667, 0.3312, 0.6333], ["Ga", 0.8355, 0.6641, 0.636], ["Ga", 0.8331, 0.158, 0.636], ["N", 0.1653, 0.6582, 0.6192], ["N", 0.3337, 0.9967, 0.6196], ["N", 0.1709, 0.1635, 0.6209], ["N", 0.3342, 0.4962, 0.6212], ["N", 0.4981, 0.8273, 0.6198], ["N", 0.5008, 0.3309, 0.6203], ["N", 0.6685, 0.6632, 0.6203], ["N", 0.8322, 0.9928, 0.6207], ["N", 0.6667, 0.1618, 0.6209], ["N", 0.8351, 0.4963, 0.6205], ["N", 0.0008, 0.8304, 0.6198], ["N", 0.9995, 0.325, 0.6205], ["Ga", 0.1667, 0.6651, 0.5756], ["Ga", 0.3336, 0.0007, 0.5758], ["Ga", 0.1676, 0.1663, 0.5767], ["Ga", 0.3335, 0.4997, 0.5767], ["Ga", 0.4995, 0.8322, 0.5759], ["Ga", 0.4995, 0.333, 0.5763], ["Ga", 0.6671, 0.6663, 0.5763], ["Ga", 0.8333, 0.9991, 0.5765], ["Ga", 0.6671, 0.1661, 0.5763], ["Ga", 0.8339, 0.5002, 0.5762], ["Ga", 0.9994, 0.8331, 0.5761], ["Ga", 1.0, 0.332, 0.5763], ["N", 0.0, 0.5, 0.5615], ["N", 0.1667, 0.8333, 0.5615], ["N", 0.0, 0.0, 0.5615], ["N", 0.1667, 0.3333, 0.5615], ["N", 0.3333, 0.6667, 0.5615], ["N", 0.3333, 0.1667, 0.5615], ["N", 0.5, 0.5, 0.5615], ["N", 0.6667, 0.8333, 0.5615], ["N", 0.5, 0.0, 0.5615], ["N", 0.6667, 0.3333, 0.5615], ["N", 0.8333, 0.6667, 0.5615], ["N", 0.8333, 0.1667, 0.5615], ["Ga", 0.0, 0.5, 0.5173], ["Ga", 0.1667, 0.8333, 0.5173], ["Ga", 0.0, 0.0, 0.5173], ["Ga", 0.1667, 0.3333, 0.5173], ["Ga", 0.3333, 0.6667, 0.5173], ["Ga", 0.3333, 0.1667, 0.5173], ["Ga", 0.5, 0.5, 0.5173], ["Ga", 0.6667, 0.8333, 0.5173], ["Ga", 0.5, 0.0, 0.5173], ["Ga", 0.6667, 0.3333, 0.5173], ["Ga", 0.8333, 0.6667, 0.5173], ["Ga", 0.8333, 0.1667, 0.5173], ["N", 0.1667, 0.6667, 0.5028], ["N", 0.3333, 1.0, 0.5028], ["N", 0.1667, 0.1667, 0.5028], ["N", 0.3333, 0.5, 0.5028], ["N", 0.5, 0.8333, 0.5028], ["N", 0.5, 0.3333, 0.5028], ["N", 0.6667, 0.6667, 0.5028], ["N", 0.8333, 1.0, 0.5028], ["N", 0.6667, 0.1667, 0.5028], ["N", 0.8333, 0.5, 0.5028], ["N", 0.0, 0.8333, 0.5028], ["N", 1.0, 0.3333, 0.5028], ["Ga", 0.1667, 0.6667, 0.4585], ["Ga", 0.3333, 1.0, 0.4585], ["Ga", 0.1667, 0.1667, 0.4585], ["Ga", 0.3333, 0.5, 0.4585], ["Ga", 0.5, 0.8333, 0.4585], ["Ga", 0.5, 0.3333, 0.4585], ["Ga", 0.6667, 0.6667, 0.4585], ["Ga", 0.8333, 1.0, 0.4585], ["Ga", 0.6667, 0.1667, 0.4585], ["Ga", 0.8333, 0.5, 0.4585], ["Ga", 0.0, 0.8333, 0.4585], ["Ga", 1.0, 0.3333, 0.4585], ["N", 0.0, 0.5, 0.444], ["N", 0.1667, 0.8333, 0.444], ["N", 0.0, 0.0, 0.444], ["N", 0.1667, 0.3333, 0.444], ["N", 0.3333, 0.6667, 0.444], ["N", 0.3333, 0.1667, 0.444], ["N", 0.5, 0.5, 0.444], ["N", 0.6667, 0.8333, 0.444], ["N", 0.5, 0.0, 0.444], ["N", 0.6667, 0.3333, 0.444], ["N", 0.8333, 0.6667, 0.444], ["N", 0.8333, 0.1667, 0.444], ["Ga", 0.0, 0.5, 0.3997], ["Ga", 0.1667, 0.8333, 0.3997], ["Ga", 0.0, 0.0, 0.3997], ["Ga", 0.1667, 0.3333, 0.3997], ["Ga", 0.3333, 0.6667, 0.3997], ["Ga", 0.3333, 0.1667, 0.3997], ["Ga", 0.5, 0.5, 0.3997], ["Ga", 0.6667, 0.8333, 0.3997], ["Ga", 0.5, 0.0, 0.3997], ["Ga", 0.6667, 0.3333, 0.3997], ["Ga", 0.8333, 0.6667, 0.3997], ["Ga", 0.8333, 0.1667, 0.3997], ["N", 0.1667, 0.6667, 0.3853], ["N", 0.3333, 1.0, 0.3853], ["N", 0.1667, 0.1667, 0.3853], ["N", 0.3333, 0.5, 0.3853], ["N", 0.5, 0.8333, 0.3853], ["N", 0.5, 0.3333, 0.3853], ["N", 0.6667, 0.6667, 0.3853], ["N", 0.8333, 1.0, 0.3853], ["N", 0.6667, 0.1667, 0.3853], ["N", 0.8333, 0.5, 0.3853], ["N", 0.0, 0.8333, 0.3853], ["N", 1.0, 0.3333, 0.3853], ["H", 0.3333, 1.0, 0.3622], ["H", 0.1667, 0.1667, 0.3622], ["H", 0.3333, 0.5, 0.3622], ["H", 0.5, 0.8333, 0.3622], ["H", 0.6667, 0.6667, 0.3622], ["H", 0.6667, 0.1667, 0.3622], ["H", 0.8333, 0.5, 0.3622], ["H", 0.0, 0.8333, 0.3622], ["H", 1.0, 0.3333, 0.3622], ["Ga", 0.9995, 0.5035, 0.9994], ["Ga", 0.1672, 0.8342, 0.0023], ["Ga", 0.9987, 0.0088, 0.9999], ["Ga", 0.1659, 0.3402, 0.9986], ["Ga", 0.3353, 0.6741, 0.9979], ["Ga", 0.3305, 0.1773, 0.0026], ["Ga", 0.4992, 0.5068, 0.0002], ["Ga", 0.6681, 0.8407, 0.9974], ["Ga", 0.502, 0.0031, 0.0022], ["Ga", 0.6648, 0.3356, 0.0004], ["Ga", 0.8259, 0.6655, 0.0014], ["Ga", 0.8372, 0.172, 0.9981], ["N", 0.1671, 0.6671, 0.0145], ["N", 0.334, 0.0076, 0.014], ["N", 0.1645, 0.1731, 0.0153], ["N", 0.3339, 0.5078, 0.014], ["N", 0.5008, 0.8369, 0.0146], ["N", 0.5018, 0.3409, 0.0151], ["N", 0.6635, 0.6726, 0.0147], ["N", 0.8309, 0.0049, 0.0145], ["N", 0.6696, 0.1713, 0.014], ["N", 0.8322, 0.5009, 0.0145], ["N", 0.9982, 0.8361, 0.0143], ["N", 0.9993, 0.3381, 0.0142], ["Ga", 0.167, 0.6655, 0.0587], ["Ga", 0.3336, 0.0012, 0.059], ["Ga", 0.1655, 0.1675, 0.059], ["Ga", 0.3331, 0.5012, 0.0581], ["Ga", 0.5004, 0.8327, 0.0585], ["Ga", 0.501, 0.3352, 0.0591], ["Ga", 0.6657, 0.6679, 0.0586], ["Ga", 0.8322, 0.0004, 0.0583], ["Ga", 0.6684, 0.1677, 0.0585], ["Ga", 0.8337, 0.5, 0.0587], ["Ga", 0.9992, 0.834, 0.0586], ["Ga", 0.9999, 0.3336, 0.0582], ["N", 0.0, 0.5, 0.0732], ["N", 0.1667, 0.8333, 0.0732], ["N", 0.0, 0.0, 0.0732], ["N", 0.1667, 0.3333, 0.0732], ["N", 0.3333, 0.6667, 0.0732], ["N", 0.3333, 0.1667, 0.0732], ["N", 0.5, 0.5, 0.0732], ["N", 0.6667, 0.8333, 0.0732], ["N", 0.5, 0.0, 0.0732], ["N", 0.6667, 0.3333, 0.0732], ["N", 0.8333, 0.6667, 0.0732], ["N", 0.8333, 0.1667, 0.0732], ["Ga", 0.0, 0.5, 0.1175], ["Ga", 0.1667, 0.8333, 0.1175], ["Ga", 0.0, 0.0, 0.1175], ["Ga", 0.1667, 0.3333, 0.1175], ["Ga", 0.3333, 0.6667, 0.1175], ["Ga", 0.3333, 0.1667, 0.1175], ["Ga", 0.5, 0.5, 0.1175], ["Ga", 0.6667, 0.8333, 0.1175], ["Ga", 0.5, 0.0, 0.1175], ["Ga", 0.6667, 0.3333, 0.1175], ["Ga", 0.8333, 0.6667, 0.1175], ["Ga", 0.8333, 0.1667, 0.1175], ["N", 0.1667, 0.6667, 0.132], ["N", 0.3333, 1.0, 0.132], ["N", 0.1667, 0.1667, 0.132], ["N", 0.3333, 0.5, 0.132], ["N", 0.5, 0.8333, 0.132], ["N", 0.5, 0.3333, 0.132], ["N", 0.6667, 0.6667, 0.132], ["N", 0.8333, 1.0, 0.132], ["N", 0.6667, 0.1667, 0.132], ["N", 0.8333, 0.5, 0.132], ["N", 0.0, 0.8333, 0.132], ["N", 1.0, 0.3333, 0.132], ["Ga", 0.1667, 0.6667, 0.1763], ["Ga", 0.3333, 1.0, 0.1763], ["Ga", 0.1667, 0.1667, 0.1763], ["Ga", 0.3333, 0.5, 0.1763], ["Ga", 0.5, 0.8333, 0.1763], ["Ga", 0.5, 0.3333, 0.1763], ["Ga", 0.6667, 0.6667, 0.1763], ["Ga", 0.8333, 1.0, 0.1763], ["Ga", 0.6667, 0.1667, 0.1763], ["Ga", 0.8333, 0.5, 0.1763], ["Ga", 0.0, 0.8333, 0.1763], ["Ga", 1.0, 0.3333, 0.1763], ["N", 0.0, 0.5, 0.1908], ["N", 0.1667, 0.8333, 0.1908], ["N", 0.0, 0.0, 0.1908], ["N", 0.1667, 0.3333, 0.1908], ["N", 0.3333, 0.6667, 0.1908], ["N", 0.3333, 0.1667, 0.1908], ["N", 0.5, 0.5, 0.1908], ["N", 0.6667, 0.8333, 0.1908], ["N", 0.5, 0.0, 0.1908], ["N", 0.6667, 0.3333, 0.1908], ["N", 0.8333, 0.6667, 0.1908], ["N", 0.8333, 0.1667, 0.1908], ["Ga", 0.0, 0.5, 0.235], ["Ga", 0.1667, 0.8333, 0.235], ["Ga", 0.0, 0.0, 0.235], ["Ga", 0.1667, 0.3333, 0.235], ["Ga", 0.3333, 0.6667, 0.235], ["Ga", 0.3333, 0.1667, 0.235], ["Ga", 0.5, 0.5, 0.235], ["Ga", 0.6667, 0.8333, 0.235], ["Ga", 0.5, 0.0, 0.235], ["Ga", 0.6667, 0.3333, 0.235], ["Ga", 0.8333, 0.6667, 0.235], ["Ga", 0.8333, 0.1667, 0.235], ["N", 0.1667, 0.6667, 0.2495], ["N", 0.3333, 1.0, 0.2495], ["N", 0.1667, 0.1667, 0.2495], ["N", 0.3333, 0.5, 0.2495], ["N", 0.5, 0.8333, 0.2495], ["N", 0.5, 0.3333, 0.2495], ["N", 0.6667, 0.6667, 0.2495], ["N", 0.8333, 1.0, 0.2495], ["N", 0.6667, 0.1667, 0.2495], ["N", 0.8333, 0.5, 0.2495], ["N", 0.0, 0.8333, 0.2495], ["N", 1.0, 0.3333, 0.2495], ["H", 0.3333, 1.0, 0.2726], ["H", 0.1667, 0.1667, 0.2726], ["H", 0.3333, 0.5, 0.2726], ["H", 0.5, 0.8333, 0.2726], ["H", 0.6667, 0.6667, 0.2726], ["H", 0.6667, 0.1667, 0.2726], ["H", 0.8333, 0.5, 0.2726], ["H", 0.0, 0.8333, 0.2726], ["H", 1.0, 0.3333, 0.2726], ["Zr", 0.8136, 0.0202, 0.8106], ["O", 0.6659, 0.3228, 0.6767], ["O", 0.5345, 0.2123, 0.8977], ["O", 0.1694, 0.8109, 0.6729], ["O", 0.8431, 0.3548, 0.9054], ["Zr", 0.9706, 0.475, 0.7601], ["Zr", 0.547, 0.8704, 0.8704], ["O", 0.1486, 0.8126, 0.9609], ["O", 0.792, 0.362, 0.7884], ["O", 0.185, 0.9769, 0.7937], ["N", 0.346, 0.3618, 0.8993], ["O", 0.8458, 0.8285, 0.9092], ["Zr", 0.333, 0.5324, 0.881], ["O", 0.5186, 0.6901, 0.7884], ["O", 0.384, 0.9118, 0.7575], ["Zr", 0.8482, 0.0241, 0.9286], ["Zr", 0.3323, 0.302, 0.7052], ["O", 0.6468, 0.5333, 0.7943], ["O", 0.2749, 0.0154, 0.9166], ["O", 0.5094, 0.0277, 0.855], ["O", 0.6706, 0.5117, 0.9043], ["O", 0.6267, 0.8091, 0.6763], ["Zr", 0.9854, 0.8309, 0.9447], ["Zr", 0.9642, 0.7892, 0.8734], ["N", 0.037, 0.1775, 0.8206], ["Zr", 0.8313, 0.3139, 0.702], ["O", 0.6572, 0.3305, 0.8417], ["O", 0.2, 0.9081, 0.7243], ["O", 0.5032, 0.0094, 0.9596], ["N", 0.6997, 0.8768, 0.8439], ["O", 0.1683, 0.3182, 0.6785], ["Zr", 0.4568, 0.1424, 0.9387], ["Zr", 0.8072, 0.515, 0.8148], ["Zr", 0.6638, 0.9759, 0.7046], ["O", 0.8138, 0.2088, 0.8394], ["Zr", 0.1354, 0.1933, 0.8626], ["O", 0.987, 0.4982, 0.9565], ["Zr", 0.997, 0.1353, 0.7068], ["N", 0.1779, 0.5436, 0.9053], ["N", 0.1753, 0.6462, 0.7368], ["Al", 0.682, 0.209, 0.8105], ["N", 0.823, 0.1384, 0.6795], ["Al", 0.7973, 0.8159, 0.7493], ["N", 0.178, 0.3561, 0.9568], ["N", 0.6827, 0.0623, 0.7884], ["Al", 0.9987, 0.34, 0.8312], ["N", 0.6581, 0.8464, 0.954], ["O", 0.5025, 0.3676, 0.7326], ["Al", 0.5537, 0.0657, 0.762], ["Al", 0.4977, 0.6575, 0.6991], ["Al", 0.3307, 0.358, 0.9415], ["N", 0.3706, 0.1731, 0.6795], ["Zr", 0.6475, 0.6948, 0.8216], ["O", 0.3633, 0.507, 0.7204], ["Zr", 0.6445, 0.6686, 0.9308], ["O", 0.3914, 0.8593, 0.9068], ["O", 0.5177, 0.7023, 0.9015], ["N", 0.3324, 0.1831, 0.8509], ["O", 0.3695, 0.6974, 0.8514], ["N", 0.9834, 0.0014, 0.9578], ["Al", 0.5201, 0.1585, 0.6921], ["O", 0.5066, 0.5305, 0.8507], ["Zr", 0.7052, 0.1954, 0.8796], ["Zr", 0.2017, 0.7183, 0.9243], ["Zr", 0.3129, 0.8237, 0.7052], ["O", 0.001, 0.4623, 0.676], ["Zr", 0.6939, 0.5291, 0.7063], ["O", 0.6509, 0.3252, 0.9577], ["Zr", 0.1735, 0.4942, 0.704], ["O", 0.3493, 0.7247, 0.9569], ["O", 0.5157, 0.5092, 0.6776], ["N", 0.9903, 0.3338, 0.7309], ["Zr", 0.8059, 0.4843, 0.9322], ["O", 0.4881, 0.988, 0.6764], ["N", 0.8446, 0.6639, 0.6784], ["O", 0.7997, 0.8495, 0.7888], ["O", 0.8191, 0.9735, 0.7304], ["O", 0.0652, 0.9926, 0.8716], ["N", 0.672, 0.0224, 0.9034], ["O", 0.9721, 0.4945, 0.8401], ["O", 0.5186, 0.1654, 0.7901], ["Zr", 0.3648, 0.7153, 0.768], ["N", 0.3244, 0.6604, 0.6789], ["Zr", 0.1475, 0.2982, 0.7764], ["O", 0.4851, 0.7944, 0.7254], ["Zr", 0.0198, 0.8371, 0.6964], ["O", 0.9677, 0.6388, 0.7854], ["N", 0.164, 0.2067, 0.7363], ["Zr", 0.5103, 0.3723, 0.8718], ["O", 0.3507, 0.22, 0.9603], ["O", 0.953, 0.8113, 0.7414], ["N", 0.0163, 0.0024, 0.6783], ["O", 0.3389, 0.3151, 0.7883], ["O", 0.989, 0.6867, 0.9111], ["Al", 0.5103, 0.869, 0.9382], ["Zr", 0.0362, 0.3612, 0.9295], ["O", 0.8229, 0.4665, 0.7289], ["Zr", 0.137, 0.8219, 0.7655], ["N", 0.1616, 0.8053, 0.8631], ["Zr", 0.3454, 0.1555, 0.8047], ["O", 0.8633, 0.1825, 0.956], ["O", 0.1649, 0.412, 0.8519], ["N", 0.8065, 0.6537, 0.9586], ["O", 0.8213, 0.678, 0.8422], ["N", 0.6216, 0.1336, 0.7235], ["N", 0.6458, 0.6573, 0.7322], ["O", 0.2356, 0.7319, 0.7987], ["Zr", 0.3225, 0.005, 0.8739], ["O", 0.9993, 0.1917, 0.8995], ["Zr", 0.173, 0.6535, 0.84], ["Zr", 0.489, 0.5063, 0.7627], ["O", 0.4887, 0.5085, 0.9571], ["O", 0.2899, 0.5009, 0.7722], ["O", 0.0428, 0.3983, 0.7934]]}, "definitions": "The barrier for holes is the channel's valence edge less the insulator's, and that for electrons is the insulator's conduction edge less the channel's. By our own rule, the glass's valence edge passes over one filled level for every 20 anions, which in oxides usually puts it 0.2 to 0.7 eV under the highest, and with nitrogen can put it further. Its conduction edge passes over up to as many empty levels that are spread over fewer than ten atoms.", "run_times": ["r²SCAN and HSE06 on the channel's crystal (4 atoms): 11 s on 16 vCPUs (Intel Xeon).", "melt, quench and vibrations of the glass with PET-MAD, 6 runs (106 atoms): 1,608 to 2,401 s each on 4 vCPUs (AMD EPYC).", "r²SCAN relaxation of the glass in the DFT code, 6 runs (106 atoms): 167 to 1,464 s each on 16 vCPUs (Intel Xeon).", "levels of the glass in the DFT code, once with HSE06 and twice with dielectric-dependent PBE0, 6 runs (106 atoms): 333 to 1,215 s each on 16 vCPUs (Intel Xeon).", "melt and quench of the insulator on the channel with PET-MAD, 10 runs (282 atoms): 1,155 to 1,513 s each on 16 vCPUs (AMD EPYC).", "r²SCAN relaxation of the stack in the DFT code, 10 runs (372 atoms): 300 to 682 s each on 16 vCPUs (Intel Xeon)."]}